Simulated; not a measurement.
{"formula": "Nd10OSe14", "space_group": "I4_1/acd", "property": "a calculation that gave no result", "of": "the gap in a hybrid that is tuned to an exact condition in this crystal", "method": {"name": "an optimally tuned hybrid, starting from the crystal as relaxed in r²SCAN+rVV10", "program": "Our DFT code; Quantum ESPRESSO 7.5 for the tuning; Wannier90 4.0.3", "in_general": "It is a PBE-based variant of Wing et al.'s hybrid (arXiv:2012.03278). Exact exchange has a share 1/ε∞ at long range. At short range it is tuned until removing an electron from a valence Wannier function costs its level's depth. Elements beyond Ni bring spin–orbit coupling. On 16 simple solids' measured cells, ours missed measured gaps by 0.13 eV on average, 0.4 at worst, allowing for omitted zero-point motion. Quantum ESPRESSO gives the energies, Wannier90 the function, pydefect the images' term and our DFT code the bands. Our own scripts find the share and the function's level and spread, and take spin–orbit coupling and off-mesh edges from a simpler hybrid.", "caveats": ["Our PAW files hold the 4f electrons of Nd in the core, as those of a trivalent ion, so its 4f moments and levels are left out unless a method treats that shell by name."]}, "notes": ["Its times may leave out other runs that it had begun."], "structure": {"origin_choice": 2, "cell": {"a": 15.652, "c": 20.69}, "sites": [["Nd", "16f", 0.1336, 0.3836, 0.125], ["Nd", "32g", 0.0048, 0.1209, 0.8097], ["Nd", "32g", 0.1298, 0.0271, 0.0474], ["O", "8a", 0, 0.25, 0.375], ["Se", "16e", 0.3541, 0, 0.25], ["Se", "32g", 0.0225, 0.1185, 0.5024], ["Se", "32g", 0.0386, 0.0705, 0.1717], ["Se", "32g", 0.1566, 0.0713, 0.9071]], "relaxed_in": "r²SCAN+rVV10", "starting_structure": "a measured one from the Crystallography Open Database"}, "notes_on_the_results": {"notes": ["It stopped with an error."]}, "run_times": {"this_calculation": ["Our DFT code, r²SCAN DFPT permittivity and Born charges with their ground state (100 atoms, 2×2×2 k-mesh, 4×4×4 k-mesh for the field's response in a reduced basis): 49 min on 32 vCPUs (AMD EPYC)."]}}